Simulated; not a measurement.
{"formula": "Na2AgGdBr6", "space_group": "C2", "property": "Mössbauer parameters", "of": {"nucleus": "155Gd"}, "method": {"name": "r²SCAN+rVV10", "program": "dft", "known_error": "In our tests its isomer shifts missed 17 measured ones by 0.02 mm/s on average, of a range of 0.7."}, "notes": ["The parameters are for atoms at rest. Velocities are for the γ ray of 86.5 keV. The coupling is eQVzz, for the ground level's tabulated quadrupole moment Q of +1270 mb (Stone, IAEA, INDC(NDS)-0833, 2021).", "The isomer shift is against a source in SmPd₃, from the density at the nucleus by a straight line that is fitted to the measured shifts of 17 sites. Thirteen of those sites are in closely related silicides, and none is in an oxide. In our tests on three metals, Vzz was 0.4 to 1.6 times the measured one.", "Spin–orbit coupling is left out, which can move the gradients at and beside Gd. In our tests it moved some heavy elements' by next to nothing, and Bi's in Bi₂Se₃ by over half.", "The gradients are those of the magnetic state, whose order, uneven filling of the orbitals or slight distortion can give a site a gradient or an asymmetry that the structure's symmetry forbids.", "The remaining notes are on the crystal's structure and ground state.", "The gap of a halide in r²SCAN+rVV10 is typically 25 to 35% too narrow, by our tests.", "r²SCAN+rVV10 can choose the wrong magnetic order, or give one to a crystal that really has none."], "caution": "The crystal's structure or ground state is in some doubt; see the notes after the results.", "structure": {"cell": {"a": 7.114, "b": 12.34, "c": 7.184, "beta": 110.35}, "sites": [["Na", "2a", 0, 0, 0], ["Na", "2b", 0, 0.8382, 0.5], ["Ag", "2a", 0, 0.3354, 0], ["Gd", "2a", 0, 0.6665, 0], ["Br", "4c", 0.2444, 0.8278, 0.247], ["Br", "4c", 0.2442, 0.503, 0.2426], ["Br", "4c", 0.2438, 0.6702, 0.761]], "relaxed_in": "r²SCAN+rVV10", "starting_structure": "a calculated one, made by putting other elements into a structure from the Materials Project or the Crystallography Open Database and relaxing it with the learned potential PET-OMat"}, "values": {"sites": {"Gd": {"isomer_shift_mm_per_s": 0.52, "quadrupole_coupling_mm_per_s": -0.32, "Vzz_1e21_V_per_m2": -0.72, "asymmetry": 0.34, "Vzz_axis": "at 80° to its shortest bond (to Br)"}}}, "ground_state": {"method": "r²SCAN+rVV10", "program": "dft", "energy_above_hull_meV_per_atom": 21, "magnetic_order": "ferromagnetic", "kind_of_order_is_decided_in_this_method": false}, "notes_on_the_results": {"notes": ["No hyperfine field is given, since in our tests at Eu and Gd its contact part was 3 to 8 times the whole measured field.", "The remaining notes are on the crystal's structure and ground state.", "The magnetic order is undecided, since the lowest states are too close to rank with confidence. The spins lie 7.1 Å or more apart and hardly couple, so they would be paramagnetic at all but the lowest temperatures."]}, "run_times": {"this_property": ["r²SCAN+rVV10 single point with electric field gradients (10 atoms, 160 k-points, spin-polarised): 58 s on 16 vCPUs (Intel Xeon)."]}}